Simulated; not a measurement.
{"formula": "CuSnAsSe3", "space_group": "P2_1/m", "property": "electric field gradients and quadrupole couplings", "method": {"name": "r²SCAN", "program": "dft", "known_error": "In our tests on 74 crystals, 83 quadrupole couplings of various elements lay typically 10% from the measured ones, and within 25% four times in five, though small ones can be far off."}, "notes": ["The gradients are for atoms at rest. Vzz is the tensor's principal value of largest size. A coupling is the size of eQVzz/h, for the isotope's tabulated quadrupole moment Q (Stone, IAEA, INDC(NDS)-0833, 2021). A site's number counts its element's sites in the structure's order.", "Spin–orbit coupling is left out, which can move the gradients at and beside Sn. In our tests it moved some heavy elements' by next to nothing, and Bi's in Bi₂Se₃ by over half.", "The remaining notes are on the crystal's structure and ground state.", "r²SCAN puts Cu's and Ag's filled d levels too high, so such a compound's gap is typically 0.6 to 1.1 eV too narrow, and can close."], "values": {"sites": {"Cu": {"Vzz_1e21_V_per_m2": -2.33, "asymmetry": 0.47, "Vzz_axis": "at 26° to its shortest bond (to Se)", "isotope": "63Cu", "quadrupole_coupling_size_MHz": 12.4, "highest_NQR_line_MHz": 6.43}, "Sn": {"Vzz_1e21_V_per_m2": 7.06, "asymmetry": 0.31}, "As": {"Vzz_1e21_V_per_m2": -6.75, "asymmetry": 0.09, "isotope": "75As", "quadrupole_coupling_size_MHz": 50.8, "highest_NQR_line_MHz": 25.4}, "Se1": {"Vzz_1e21_V_per_m2": -25.4, "asymmetry": 0.36}, "Se2": {"Vzz_1e21_V_per_m2": 20.7, "asymmetry": 0.43}, "Se3": {"Vzz_1e21_V_per_m2": -2.57, "asymmetry": 0.5}}}, "structure": {"cell": {"a": 8.428, "b": 3.877, "c": 8.925, "beta": 100.17}, "sites": [["Cu", "2e", 0.0647, 0.25, 0.0863], ["Sn", "2e", 0.1861, 0.25, 0.7678], ["As", "2e", 0.6726, 0.25, 0.619], ["Se", "2e", 0.1211, 0.25, 0.3634], ["Se", "2e", 0.5842, 0.25, 0.3453], ["Se", "2e", 0.769, 0.25, 0.9921]], "relaxed_in": "r²SCAN", "starting_structure": "a calculated one from the Alexandria database"}, "ground_state": {"method": "r²SCAN", "program": "dft", "energy_above_hull_meV_per_atom": 125, "magnetic_order": "none"}, "notes_on_the_results": {"notes": ["By Löwdin's projections, Cu's d orbitals hold 9.79 electrons, and dxy + dx²−y² − (dxz + dyz)/2 − dz² is 0.00, with z along the axis of Vzz. These counts move charge from anions to cations, so they compare only between sites with like neighbours, and to about 0.03 electron. A positive imbalance makes Vzz more positive, but uneven p orbitals, which aren't counted, often outweigh it."]}, "run_times": {"this_property": ["r²SCAN single point with electric field gradients (12 atoms, 150 k-points): 40 s on 4 vCPUs (AMD EPYC).", "r²SCAN single point (12 atoms, 150 k-points): 49 s on 4 vCPUs (AMD EPYC).", "Together these used 5.9 vCPU-minutes."]}}